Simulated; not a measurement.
{"material": "amorphous Ti₀.₉B₀.₁O₁.₁₉N₀.₅₁ on GaN", "family": "amorphous insulators on GaN and silicon carbide", "design": {"channel": "GaN", "host": "Ti", "guest": "B", "share": 0.1, "nitrogen": 0.3}, "what": "one periodic stack of amorphous Ti₀.₉B₀.₁O₁.₁₉N₀.₅₁ and GaN(0001), with two interfaces", "formula": "Ga120Ti39B4H18N144O57", "method": "Quenched from the melt with the learned potential PET-MAD, and partly relaxed in r²SCAN with the channel's inner planes held. The barriers use this stack's line-up, HSE06 edges for the channel, and dielectric-dependent PBE0 edges for the vibrating glass. The channel is two mirrored halves, whose backs are capped with hydrogen and face each other across a gap.", "check_against_measurements": {"summary": "Barriers for holes were compared with 18 photoemission values from three groups, mostly of simple oxides on GaN. A change of insulator within one group's values was 0.63 eV off, against 1.03 eV for predicting no change, but among the metal oxides alone it was hardly better than predicting no change. Barriers for electrons failed the same check (1.6 eV off, no better than no change), and oxynitrides, the interface's own dipole and the other properties are unchecked.", "properties": {"barrier for holes": {"bar": "missed, with an error in a change of 0.63 eV, where 0.5 was allowed and predicting no change gives 1.03", "least_change_taken_as_resolved": "0.65 eV"}}, "failed": {"barrier for electrons": "an error in a change of 1.63 eV, against a bar of 0.50 and 1.60 for predicting no change"}}, "known_limit": "Against 12 measured cases on GaN and SiC, ten of this method's conduction edges were within about 0.8 eV, as often high as low. MgO's was about 3 eV too low, and that of an oxide of Al and Ti 1.5 eV too high. So a change in the barrier for electrons between insulators was no better than predicting none.", "caveats": ["By our own rule, a cell is partly crystallised if its cations' strongest Bragg peak is over half a perfect crystal's. Glassy ones have 0.15 to 0.4 of it, and some lie between.", "The hybrid's gaps of these glasses can miss those of real films by about 2 eV either way. Silica's is 9.9 eV against a measured 8.9 (Afanas'ev and Stesmans, 2000), and MgO's barriers on GaN are 2.3 eV for holes and 0.1 for electrons, against a measured 1.2 and 2.8 (Supardan and colleagues, 2019)."], "against_photoemission": "This very pair wasn't compared. In the check's TiO₂ on GaN, the insulator's conduction edge over the channel's valence edge is 0.53 eV above one group's measured value, and the barrier for holes is 0.34 eV above one group's measured value. Nitrogen moves the valence edge, and this design may miss by another amount.", "quench_ps": 13.8, "partly_crystallised": false, "strongest_bragg_peak_of_the_cations": 0.254, "barriers_ev": {"electrons": 0.094, "holes": 0.046}, "r2scan_gap_at_one_k_point_ev": 1.911, "largest_force_left_ev_angstrom": 0.173, "structure_from_learned_potential": {"lattice_angstrom": [[9.567, 5.524, 0.0], [-9.567, 5.524, 0.0], [0.0, 0.0, 45.643]], "sites_fractional": [["Ga", 0.9992, 0.4991, 0.6153], ["Ga", 0.1613, 0.8311, 0.6156], ["Ga", 0.9931, 0.9986, 0.6137], ["Ga", 0.1616, 0.3322, 0.615], ["Ga", 0.3292, 0.6664, 0.613], ["Ga", 0.3322, 0.1678, 0.6147], ["Ga", 0.4952, 0.4976, 0.6147], ["Ga", 0.6626, 0.8305, 0.6124], ["Ga", 0.4965, 0.9991, 0.6126], ["Ga", 0.6641, 0.3324, 0.6124], ["Ga", 0.832, 0.6694, 0.6177], ["Ga", 0.8284, 0.1652, 0.6146], ["N", 0.1622, 0.6654, 0.6005], ["N", 0.3273, 0.9986, 0.6009], ["N", 0.1643, 0.1658, 0.6013], ["N", 0.3277, 0.4987, 0.6001], ["N", 0.4967, 0.8327, 0.5998], ["N", 0.4975, 0.333, 0.6], ["N", 0.6648, 0.6627, 0.6007], ["N", 0.8266, 0.9994, 0.5996], ["N", 0.6633, 0.1644, 0.5994], ["N", 0.8332, 0.5028, 0.602], ["N", 0.9971, 0.8334, 0.601], ["N", 0.9959, 0.3323, 0.6004], ["Ga", 0.1658, 0.6665, 0.5578], ["Ga", 0.3318, 0.9997, 0.5579], ["Ga", 0.1666, 0.1667, 0.5581], ["Ga", 0.3325, 0.4996, 0.5577], ["Ga", 0.4997, 0.8332, 0.5572], ["Ga", 0.4994, 0.3334, 0.5575], ["Ga", 0.667, 0.6655, 0.558], ["Ga", 0.8326, 0.0003, 0.5573], ["Ga", 0.6668, 0.1662, 0.5572], ["Ga", 0.8341, 0.5015, 0.5584], ["Ga", 0.9995, 0.8329, 0.5582], ["Ga", 0.9997, 0.3335, 0.5579], ["N", 0.0, 0.5, 0.5438], ["N", 0.1667, 0.8333, 0.5438], ["N", 0.0, 0.0, 0.5438], ["N", 0.1667, 0.3333, 0.5438], ["N", 0.3333, 0.6667, 0.5438], ["N", 0.3333, 0.1667, 0.5438], ["N", 0.5, 0.5, 0.5438], ["N", 0.6667, 0.8333, 0.5438], ["N", 0.5, 0.0, 0.5438], ["N", 0.6667, 0.3333, 0.5438], ["N", 0.8333, 0.6667, 0.5438], ["N", 0.8333, 0.1667, 0.5438], ["Ga", 0.0, 0.5, 0.5009], ["Ga", 0.1667, 0.8333, 0.5009], ["Ga", 0.0, 0.0, 0.5009], ["Ga", 0.1667, 0.3333, 0.5009], ["Ga", 0.3333, 0.6667, 0.5009], ["Ga", 0.3333, 0.1667, 0.5009], ["Ga", 0.5, 0.5, 0.5009], ["Ga", 0.6667, 0.8333, 0.5009], ["Ga", 0.5, 0.0, 0.5009], ["Ga", 0.6667, 0.3333, 0.5009], ["Ga", 0.8333, 0.6667, 0.5009], ["Ga", 0.8333, 0.1667, 0.5009], ["N", 0.1667, 0.6667, 0.4869], ["N", 0.3333, 1.0, 0.4869], ["N", 0.1667, 0.1667, 0.4869], ["N", 0.3333, 0.5, 0.4869], ["N", 0.5, 0.8333, 0.4869], ["N", 0.5, 0.3333, 0.4869], ["N", 0.6667, 0.6667, 0.4869], ["N", 0.8333, 1.0, 0.4869], ["N", 0.6667, 0.1667, 0.4869], ["N", 0.8333, 0.5, 0.4869], ["N", 0.0, 0.8333, 0.4869], ["N", 1.0, 0.3333, 0.4869], ["Ga", 0.1667, 0.6667, 0.444], ["Ga", 0.3333, 1.0, 0.444], ["Ga", 0.1667, 0.1667, 0.444], ["Ga", 0.3333, 0.5, 0.444], ["Ga", 0.5, 0.8333, 0.444], ["Ga", 0.5, 0.3333, 0.444], ["Ga", 0.6667, 0.6667, 0.444], ["Ga", 0.8333, 1.0, 0.444], ["Ga", 0.6667, 0.1667, 0.444], ["Ga", 0.8333, 0.5, 0.444], ["Ga", 0.0, 0.8333, 0.444], ["Ga", 1.0, 0.3333, 0.444], ["N", 0.0, 0.5, 0.43], ["N", 0.1667, 0.8333, 0.43], ["N", 0.0, 0.0, 0.43], ["N", 0.1667, 0.3333, 0.43], ["N", 0.3333, 0.6667, 0.43], ["N", 0.3333, 0.1667, 0.43], ["N", 0.5, 0.5, 0.43], ["N", 0.6667, 0.8333, 0.43], ["N", 0.5, 0.0, 0.43], ["N", 0.6667, 0.3333, 0.43], ["N", 0.8333, 0.6667, 0.43], ["N", 0.8333, 0.1667, 0.43], ["Ga", 0.0, 0.5, 0.3871], ["Ga", 0.1667, 0.8333, 0.3871], ["Ga", 0.0, 0.0, 0.3871], ["Ga", 0.1667, 0.3333, 0.3871], ["Ga", 0.3333, 0.6667, 0.3871], ["Ga", 0.3333, 0.1667, 0.3871], ["Ga", 0.5, 0.5, 0.3871], ["Ga", 0.6667, 0.8333, 0.3871], ["Ga", 0.5, 0.0, 0.3871], ["Ga", 0.6667, 0.3333, 0.3871], ["Ga", 0.8333, 0.6667, 0.3871], ["Ga", 0.8333, 0.1667, 0.3871], ["N", 0.1667, 0.6667, 0.3731], ["N", 0.3333, 1.0, 0.3731], ["N", 0.1667, 0.1667, 0.3731], ["N", 0.3333, 0.5, 0.3731], ["N", 0.5, 0.8333, 0.3731], ["N", 0.5, 0.3333, 0.3731], ["N", 0.6667, 0.6667, 0.3731], ["N", 0.8333, 1.0, 0.3731], ["N", 0.6667, 0.1667, 0.3731], ["N", 0.8333, 0.5, 0.3731], ["N", 0.0, 0.8333, 0.3731], ["N", 1.0, 0.3333, 0.3731], ["H", 0.3333, 1.0, 0.3507], ["H", 0.1667, 0.1667, 0.3507], ["H", 0.3333, 0.5, 0.3507], ["H", 0.5, 0.8333, 0.3507], ["H", 0.6667, 0.6667, 0.3507], ["H", 0.6667, 0.1667, 0.3507], ["H", 0.8333, 0.5, 0.3507], ["H", 0.0, 0.8333, 0.3507], ["H", 1.0, 0.3333, 0.3507], ["Ga", 0.0016, 0.5099, 0.9981], ["Ga", 0.1628, 0.8412, 0.0006], ["Ga", 0.0008, 0.0089, 0.0001], ["Ga", 0.169, 0.3419, 0.9997], ["Ga", 0.3293, 0.6729, 0.0007], ["Ga", 0.3358, 0.1694, 0.0007], ["Ga", 0.5009, 0.4998, 0.0014], ["Ga", 0.6635, 0.8316, 0.9994], ["Ga", 0.5008, 0.0009, 0.0007], ["Ga", 0.6738, 0.335, 0.0002], ["Ga", 0.8292, 0.6672, 0.0003], ["Ga", 0.8347, 0.1732, 0.9975], ["N", 0.1654, 0.6744, 0.0143], ["N", 0.3338, 0.002, 0.0142], ["N", 0.1709, 0.1748, 0.014], ["N", 0.3353, 0.5069, 0.0132], ["N", 0.4982, 0.8333, 0.0148], ["N", 0.5046, 0.3342, 0.0143], ["N", 0.6648, 0.6674, 0.0149], ["N", 0.83, 0.0031, 0.0127], ["N", 0.668, 0.1669, 0.0142], ["N", 0.8345, 0.5034, 0.0146], ["N", 0.9945, 0.8381, 0.0136], ["N", 0.0012, 0.3413, 0.0131], ["Ga", 0.1661, 0.6672, 0.0569], ["Ga", 0.3337, 0.0001, 0.057], ["Ga", 0.1675, 0.168, 0.0568], ["Ga", 0.3335, 0.5009, 0.0567], ["Ga", 0.5, 0.8331, 0.0571], ["Ga", 0.5011, 0.3332, 0.057], ["Ga", 0.6668, 0.667, 0.0572], ["Ga", 0.8324, 0.0006, 0.0561], ["Ga", 0.6674, 0.1667, 0.0568], ["Ga", 0.8338, 0.5003, 0.0569], ["Ga", 0.9989, 0.8338, 0.0568], ["Ga", 0.9997, 0.3344, 0.0561], ["N", 0.0, 0.5, 0.0709], ["N", 0.1667, 0.8333, 0.0709], ["N", 0.0, 0.0, 0.0709], ["N", 0.1667, 0.3333, 0.0709], ["N", 0.3333, 0.6667, 0.0709], ["N", 0.3333, 0.1667, 0.0709], ["N", 0.5, 0.5, 0.0709], ["N", 0.6667, 0.8333, 0.0709], ["N", 0.5, 0.0, 0.0709], ["N", 0.6667, 0.3333, 0.0709], ["N", 0.8333, 0.6667, 0.0709], ["N", 0.8333, 0.1667, 0.0709], ["Ga", 0.0, 0.5, 0.1138], ["Ga", 0.1667, 0.8333, 0.1138], ["Ga", 0.0, 0.0, 0.1138], ["Ga", 0.1667, 0.3333, 0.1138], ["Ga", 0.3333, 0.6667, 0.1138], ["Ga", 0.3333, 0.1667, 0.1138], ["Ga", 0.5, 0.5, 0.1138], ["Ga", 0.6667, 0.8333, 0.1138], ["Ga", 0.5, 0.0, 0.1138], ["Ga", 0.6667, 0.3333, 0.1138], ["Ga", 0.8333, 0.6667, 0.1138], ["Ga", 0.8333, 0.1667, 0.1138], ["N", 0.1667, 0.6667, 0.1278], ["N", 0.3333, 1.0, 0.1278], ["N", 0.1667, 0.1667, 0.1278], ["N", 0.3333, 0.5, 0.1278], ["N", 0.5, 0.8333, 0.1278], ["N", 0.5, 0.3333, 0.1278], ["N", 0.6667, 0.6667, 0.1278], ["N", 0.8333, 1.0, 0.1278], ["N", 0.6667, 0.1667, 0.1278], ["N", 0.8333, 0.5, 0.1278], ["N", 0.0, 0.8333, 0.1278], ["N", 1.0, 0.3333, 0.1278], ["Ga", 0.1667, 0.6667, 0.1707], ["Ga", 0.3333, 1.0, 0.1707], ["Ga", 0.1667, 0.1667, 0.1707], ["Ga", 0.3333, 0.5, 0.1707], ["Ga", 0.5, 0.8333, 0.1707], ["Ga", 0.5, 0.3333, 0.1707], ["Ga", 0.6667, 0.6667, 0.1707], ["Ga", 0.8333, 1.0, 0.1707], ["Ga", 0.6667, 0.1667, 0.1707], ["Ga", 0.8333, 0.5, 0.1707], ["Ga", 0.0, 0.8333, 0.1707], ["Ga", 1.0, 0.3333, 0.1707], ["N", 0.0, 0.5, 0.1847], ["N", 0.1667, 0.8333, 0.1847], ["N", 0.0, 0.0, 0.1847], ["N", 0.1667, 0.3333, 0.1847], ["N", 0.3333, 0.6667, 0.1847], ["N", 0.3333, 0.1667, 0.1847], ["N", 0.5, 0.5, 0.1847], ["N", 0.6667, 0.8333, 0.1847], ["N", 0.5, 0.0, 0.1847], ["N", 0.6667, 0.3333, 0.1847], ["N", 0.8333, 0.6667, 0.1847], ["N", 0.8333, 0.1667, 0.1847], ["Ga", 0.0, 0.5, 0.2276], ["Ga", 0.1667, 0.8333, 0.2276], ["Ga", 0.0, 0.0, 0.2276], ["Ga", 0.1667, 0.3333, 0.2276], ["Ga", 0.3333, 0.6667, 0.2276], ["Ga", 0.3333, 0.1667, 0.2276], ["Ga", 0.5, 0.5, 0.2276], ["Ga", 0.6667, 0.8333, 0.2276], ["Ga", 0.5, 0.0, 0.2276], ["Ga", 0.6667, 0.3333, 0.2276], ["Ga", 0.8333, 0.6667, 0.2276], ["Ga", 0.8333, 0.1667, 0.2276], ["N", 0.1667, 0.6667, 0.2416], ["N", 0.3333, 1.0, 0.2416], ["N", 0.1667, 0.1667, 0.2416], ["N", 0.3333, 0.5, 0.2416], ["N", 0.5, 0.8333, 0.2416], ["N", 0.5, 0.3333, 0.2416], ["N", 0.6667, 0.6667, 0.2416], ["N", 0.8333, 1.0, 0.2416], ["N", 0.6667, 0.1667, 0.2416], ["N", 0.8333, 0.5, 0.2416], ["N", 0.0, 0.8333, 0.2416], ["N", 1.0, 0.3333, 0.2416], ["H", 0.3333, 1.0, 0.264], ["H", 0.1667, 0.1667, 0.264], ["H", 0.3333, 0.5, 0.264], ["H", 0.5, 0.8333, 0.264], ["H", 0.6667, 0.6667, 0.264], ["H", 0.6667, 0.1667, 0.264], ["H", 0.8333, 0.5, 0.264], ["H", 0.0, 0.8333, 0.264], ["H", 1.0, 0.3333, 0.264], ["O", 0.861, 0.1521, 0.8509], ["O", 0.8733, 0.2026, 0.7909], ["O", 0.4514, 0.5226, 0.8109], ["Ti", 0.4412, 0.7486, 0.876], ["O", 0.0932, 0.0268, 0.9058], ["Ti", 0.4981, 0.064, 0.8997], ["O", 0.148, 0.878, 0.9605], ["O", 0.361, 0.191, 0.6562], ["O", 0.4275, 0.33, 0.7097], ["N", 0.4149, 0.2055, 0.9062], ["Ti", 0.9876, 0.1388, 0.6796], ["N", 0.0063, 0.5726, 0.9586], ["N", 0.6188, 0.7804, 0.9593], ["O", 0.6112, 0.8439, 0.7618], ["O", 0.1833, 0.7199, 0.7052], ["Ti", 0.4705, 0.3882, 0.7468], ["O", 0.9177, 0.0929, 0.9043], ["O", 0.3009, 0.4914, 0.6967], ["O", 0.4957, 0.4647, 0.9607], ["N", 0.4354, 0.6223, 0.9167], ["O", 0.8683, 0.967, 0.704], ["O", 0.62, 0.9933, 0.8145], ["N", 0.859, 0.704, 0.6594], ["Ti", 0.7688, 0.9359, 0.8446], ["O", 0.0236, 0.0732, 0.9616], ["O", 0.6648, 0.4995, 0.7478], ["O", 0.8325, 0.1831, 0.6551], ["Ti", 0.2365, 0.0331, 0.9304], ["Ti", 0.1228, 0.444, 0.6812], ["Ti", 0.9237, 0.2763, 0.8877], ["Ti", 0.8477, 0.7288, 0.8793], ["Ti", 0.0002, 0.6987, 0.6815], ["N", 0.4541, 0.4836, 0.6549], ["Ti", 0.3215, 0.34, 0.6782], ["O", 0.891, 0.7386, 0.8004], ["B", 0.4019, 0.2835, 0.8851], ["O", 0.243, 0.5983, 0.7941], ["O", 0.3339, 0.2754, 0.7739], ["Ti", 0.1936, 0.8448, 0.7362], ["Ti", 0.2138, 0.3886, 0.8637], ["O", 0.1042, 0.4025, 0.7629], ["O", 0.7382, 0.7306, 0.907], ["O", 0.4122, 0.5314, 0.7536], ["O", 0.8994, 0.8708, 0.7599], ["Ti", 0.4626, 0.9938, 0.8325], ["Ti", 0.2479, 0.5246, 0.9279], ["Ti", 0.5296, 0.3308, 0.9406], ["Ti", 0.015, 0.9946, 0.7318], ["Ti", 0.3474, 0.8271, 0.6817], ["O", 0.1477, 0.3323, 0.822], ["Ti", 0.7839, 0.8097, 0.6784], ["N", 0.3819, 0.3645, 0.8664], ["O", 0.1319, 0.1486, 0.6997], ["O", 0.9883, 0.6771, 0.8543], ["B", 0.7387, 0.23, 0.9437], ["O", 0.72, 0.1066, 0.7475], ["N", 0.4535, 0.7851, 0.7056], ["B", 0.975, 0.0132, 0.893], ["N", 0.6282, 0.6886, 0.7036], ["N", 0.9049, 0.9179, 0.8682], ["O", 0.9456, 0.9955, 0.6524], ["B", 0.87, 0.843, 0.7889], ["O", 0.6814, 0.178, 0.9164], ["O", 0.7881, 0.637, 0.9603], ["Ti", 0.5248, 0.5636, 0.8465], ["N", 0.6559, 0.2261, 0.7039], ["O", 0.0277, 0.8289, 0.7103], ["N", 0.1197, 0.3436, 0.9029], ["Ti", 0.0101, 0.2011, 0.9409], ["Ti", 0.1535, 0.7388, 0.935], ["Ti", 0.7378, 0.3997, 0.7319], ["O", 0.3383, 0.6857, 0.6539], ["O", 0.8922, 0.4195, 0.9036], ["Ti", 0.9636, 0.2976, 0.8241], ["O", 0.8489, 0.4953, 0.6996], ["Ti", 0.5437, 0.0829, 0.7349], ["O", 0.3558, 0.17, 0.9603], ["O", 0.9399, 0.48, 0.8091], ["N", 0.8155, 0.9163, 0.806], ["Ti", 0.7234, 0.0007, 0.7838], ["O", 0.3898, 0.009, 0.7022], ["N", 0.5957, 0.7651, 0.8551], ["O", 0.51, 0.9739, 0.9611], ["O", 0.8839, 0.4126, 0.7531], ["O", 0.0973, 0.7053, 0.7619], ["N", 0.5279, 0.224, 0.7529], ["Ti", 0.2876, 0.4692, 0.7877], ["O", 0.003, 0.4909, 0.6572], ["Ti", 0.863, 0.6016, 0.8249], ["N", 0.1909, 0.6339, 0.9042], ["Ti", 0.6051, 0.6325, 0.9356], ["O", 0.3659, 0.0566, 0.809], ["Ti", 0.5264, 0.7137, 0.7342], ["O", 0.1667, 0.372, 0.9588], ["N", 0.0251, 0.4153, 0.8595], ["Ti", 0.4909, 0.8223, 0.9418], ["O", 0.1818, 0.0057, 0.7494], ["O", 0.6597, 0.3006, 0.6523], ["N", 0.5342, 0.1116, 0.8624], ["O", 0.334, 0.5654, 0.8581], ["O", 0.4778, 0.0002, 0.6534], ["Ti", 0.8461, 0.5333, 0.9387], ["Ti", 0.4787, 0.6485, 0.6755], ["O", 0.529, 0.8989, 0.9034], ["Ti", 0.8125, 0.318, 0.6778], ["N", 0.14, 0.3153, 0.6569], ["Ti", 0.9302, 0.2526, 0.7466], ["N", 0.849, 0.2063, 0.9552], ["O", 0.1546, 0.8032, 0.6557], ["O", 0.3718, 0.9458, 0.755], ["O", 0.6432, 0.7984, 0.653], ["N", 0.6927, 0.3246, 0.9575], ["O", 0.3675, 0.8252, 0.8513], ["N", 0.7183, 0.5906, 0.8488], ["N", 0.2954, 0.9215, 0.915], ["O", 0.9685, 0.6821, 0.9097], ["Ti", 0.058, 0.5376, 0.7767], ["O", 0.3004, 0.6899, 0.9582], ["Ti", 0.4936, 0.1533, 0.6741], ["Ti", 0.0296, 0.5693, 0.8823], ["Ti", 0.3511, 0.1115, 0.7732], ["O", 0.6427, 0.4729, 0.9173], ["O", 0.9951, 0.1348, 0.7491], ["N", 0.9711, 0.305, 0.7031]]}, "structure_after_r2scan": {"lattice_angstrom": [[9.567, 5.524, 0.0], [-9.567, 5.524, 0.0], [0.0, 0.0, 45.643]], "sites_fractional": [["Ga", 0.0027, 0.4986, 0.6151], ["Ga", 0.1646, 0.8319, 0.6158], ["Ga", 0.9964, 0.9992, 0.6141], ["Ga", 0.1643, 0.3318, 0.6153], ["Ga", 0.3325, 0.6681, 0.6134], ["Ga", 0.3355, 0.1679, 0.6149], ["Ga", 0.4987, 0.499, 0.6144], ["Ga", 0.666, 0.8316, 0.6122], ["Ga", 0.4999, 0.001, 0.6134], ["Ga", 0.6673, 0.3331, 0.6128], ["Ga", 0.836, 0.6701, 0.6176], ["Ga", 0.8313, 0.1656, 0.6147], ["N", 0.1653, 0.6661, 0.6006], ["N", 0.3308, 0.9993, 0.6011], ["N", 0.1674, 0.1659, 0.6014], ["N", 0.3303, 0.4998, 0.6004], ["N", 0.4998, 0.8345, 0.6001], ["N", 0.5007, 0.3336, 0.6001], ["N", 0.6685, 0.6642, 0.6006], ["N", 0.8303, 0.0004, 0.5998], ["N", 0.6663, 0.1655, 0.5997], ["N", 0.8365, 0.503, 0.6021], ["N", 0.0005, 0.8345, 0.601], ["N", 0.9987, 0.3317, 0.6005], ["Ga", 0.1662, 0.6666, 0.5579], ["Ga", 0.3323, 0.9998, 0.5581], ["Ga", 0.1669, 0.1667, 0.5582], ["Ga", 0.3326, 0.4997, 0.5579], ["Ga", 0.5, 0.8336, 0.5574], ["Ga", 0.4999, 0.3334, 0.5576], ["Ga", 0.6675, 0.6657, 0.558], ["Ga", 0.8331, 0.0006, 0.5574], ["Ga", 0.667, 0.1663, 0.5574], ["Ga", 0.8344, 0.5015, 0.5585], ["Ga", 0.9999, 0.8331, 0.5583], ["Ga", 0.0001, 0.3333, 0.558], ["N", 0.0, 0.5, 0.5438], ["N", 0.1667, 0.8333, 0.5438], ["N", 0.0, 0.0, 0.5438], ["N", 0.1667, 0.3333, 0.5438], ["N", 0.3333, 0.6667, 0.5438], ["N", 0.3333, 0.1667, 0.5438], ["N", 0.5, 0.5, 0.5438], ["N", 0.6667, 0.8333, 0.5438], ["N", 0.5, 0.0, 0.5438], ["N", 0.6667, 0.3333, 0.5438], ["N", 0.8333, 0.6667, 0.5438], ["N", 0.8333, 0.1667, 0.5438], ["Ga", 0.0, 0.5, 0.5009], ["Ga", 0.1667, 0.8333, 0.5009], ["Ga", 0.0, 0.0, 0.5009], ["Ga", 0.1667, 0.3333, 0.5009], ["Ga", 0.3333, 0.6667, 0.5009], ["Ga", 0.3333, 0.1667, 0.5009], ["Ga", 0.5, 0.5, 0.5009], ["Ga", 0.6667, 0.8333, 0.5009], ["Ga", 0.5, 0.0, 0.5009], ["Ga", 0.6667, 0.3333, 0.5009], ["Ga", 0.8333, 0.6667, 0.5009], ["Ga", 0.8333, 0.1667, 0.5009], ["N", 0.1667, 0.6667, 0.4869], ["N", 0.3333, 1.0, 0.4869], ["N", 0.1667, 0.1667, 0.4869], ["N", 0.3333, 0.5, 0.4869], ["N", 0.5, 0.8333, 0.4869], ["N", 0.5, 0.3333, 0.4869], ["N", 0.6667, 0.6667, 0.4869], ["N", 0.8333, 1.0, 0.4869], ["N", 0.6667, 0.1667, 0.4869], ["N", 0.8333, 0.5, 0.4869], ["N", 0.0, 0.8333, 0.4869], ["N", 1.0, 0.3333, 0.4869], ["Ga", 0.1667, 0.6667, 0.444], ["Ga", 0.3333, 1.0, 0.444], ["Ga", 0.1667, 0.1667, 0.444], ["Ga", 0.3333, 0.5, 0.444], ["Ga", 0.5, 0.8333, 0.444], ["Ga", 0.5, 0.3333, 0.444], ["Ga", 0.6667, 0.6667, 0.444], ["Ga", 0.8333, 1.0, 0.444], ["Ga", 0.6667, 0.1667, 0.444], ["Ga", 0.8333, 0.5, 0.444], ["Ga", 0.0, 0.8333, 0.444], ["Ga", 1.0, 0.3333, 0.444], ["N", 0.0, 0.5, 0.43], ["N", 0.1667, 0.8333, 0.43], ["N", 0.0, 0.0, 0.43], ["N", 0.1667, 0.3333, 0.43], ["N", 0.3333, 0.6667, 0.43], ["N", 0.3333, 0.1667, 0.43], ["N", 0.5, 0.5, 0.43], ["N", 0.6667, 0.8333, 0.43], ["N", 0.5, 0.0, 0.43], ["N", 0.6667, 0.3333, 0.43], ["N", 0.8333, 0.6667, 0.43], ["N", 0.8333, 0.1667, 0.43], ["Ga", 0.0, 0.5, 0.3871], ["Ga", 0.1667, 0.8333, 0.3871], ["Ga", 0.0, 0.0, 0.3871], ["Ga", 0.1667, 0.3333, 0.3871], ["Ga", 0.3333, 0.6667, 0.3871], ["Ga", 0.3333, 0.1667, 0.3871], ["Ga", 0.5, 0.5, 0.3871], ["Ga", 0.6667, 0.8333, 0.3871], ["Ga", 0.5, 0.0, 0.3871], ["Ga", 0.6667, 0.3333, 0.3871], ["Ga", 0.8333, 0.6667, 0.3871], ["Ga", 0.8333, 0.1667, 0.3871], ["N", 0.1667, 0.6667, 0.3731], ["N", 0.3333, 1.0, 0.3731], ["N", 0.1667, 0.1667, 0.3731], ["N", 0.3333, 0.5, 0.3731], ["N", 0.5, 0.8333, 0.3731], ["N", 0.5, 0.3333, 0.3731], ["N", 0.6667, 0.6667, 0.3731], ["N", 0.8333, 1.0, 0.3731], ["N", 0.6667, 0.1667, 0.3731], ["N", 0.8333, 0.5, 0.3731], ["N", 0.0, 0.8333, 0.3731], ["N", 1.0, 0.3333, 0.3731], ["H", 0.3333, 1.0, 0.3507], ["H", 0.1667, 0.1667, 0.3507], ["H", 0.3333, 0.5, 0.3507], ["H", 0.5, 0.8333, 0.3507], ["H", 0.6667, 0.6667, 0.3507], ["H", 0.6667, 0.1667, 0.3507], ["H", 0.8333, 0.5, 0.3507], ["H", 0.0, 0.8333, 0.3507], ["H", 1.0, 0.3333, 0.3507], ["Ga", 0.0022, 0.5068, 0.9984], ["Ga", 0.1636, 0.8378, 0.0004], ["Ga", 0.0015, 0.0054, 0.0004], ["Ga", 0.1696, 0.3387, 0.0005], ["Ga", 0.3291, 0.6693, 0.0005], ["Ga", 0.3355, 0.1661, 0.0014], ["Ga", 0.5014, 0.4961, 0.0015], ["Ga", 0.6626, 0.8269, 0.9989], ["Ga", 0.5011, 0.9972, 0.0001], ["Ga", 0.6742, 0.3295, 0.0], ["Ga", 0.8288, 0.663, 0.0004], ["Ga", 0.8363, 0.17, 0.9981], ["N", 0.1662, 0.6721, 0.0144], ["N", 0.3345, 0.9987, 0.0142], ["N", 0.1712, 0.172, 0.0146], ["N", 0.3363, 0.5045, 0.0135], ["N", 0.4982, 0.8303, 0.0145], ["N", 0.5056, 0.3307, 0.0144], ["N", 0.665, 0.6641, 0.015], ["N", 0.8302, 0.9992, 0.0127], ["N", 0.6683, 0.1623, 0.0142], ["N", 0.8342, 0.4992, 0.0146], ["N", 0.9953, 0.8346, 0.0135], ["N", 0.0019, 0.3384, 0.0136], ["Ga", 0.1662, 0.6671, 0.0569], ["Ga", 0.3339, 0.9995, 0.0569], ["Ga", 0.1675, 0.1677, 0.0571], ["Ga", 0.3338, 0.5009, 0.0568], ["Ga", 0.5, 0.8329, 0.0568], ["Ga", 0.5014, 0.3329, 0.057], ["Ga", 0.6668, 0.6669, 0.0571], ["Ga", 0.8322, 1.0, 0.056], ["Ga", 0.6671, 0.166, 0.0567], ["Ga", 0.8336, 0.4997, 0.0568], ["Ga", 0.999, 0.8333, 0.0567], ["Ga", 0.9997, 0.3342, 0.0563], ["N", 0.0, 0.5, 0.0709], ["N", 0.1667, 0.8333, 0.0709], ["N", 0.0, 0.0, 0.0709], ["N", 0.1667, 0.3333, 0.0709], ["N", 0.3333, 0.6667, 0.0709], ["N", 0.3333, 0.1667, 0.0709], ["N", 0.5, 0.5, 0.0709], ["N", 0.6667, 0.8333, 0.0709], ["N", 0.5, 0.0, 0.0709], ["N", 0.6667, 0.3333, 0.0709], ["N", 0.8333, 0.6667, 0.0709], ["N", 0.8333, 0.1667, 0.0709], ["Ga", 0.0, 0.5, 0.1138], ["Ga", 0.1667, 0.8333, 0.1138], ["Ga", 0.0, 0.0, 0.1138], ["Ga", 0.1667, 0.3333, 0.1138], ["Ga", 0.3333, 0.6667, 0.1138], ["Ga", 0.3333, 0.1667, 0.1138], ["Ga", 0.5, 0.5, 0.1138], ["Ga", 0.6667, 0.8333, 0.1138], ["Ga", 0.5, 0.0, 0.1138], ["Ga", 0.6667, 0.3333, 0.1138], ["Ga", 0.8333, 0.6667, 0.1138], ["Ga", 0.8333, 0.1667, 0.1138], ["N", 0.1667, 0.6667, 0.1278], ["N", 0.3333, 1.0, 0.1278], ["N", 0.1667, 0.1667, 0.1278], ["N", 0.3333, 0.5, 0.1278], ["N", 0.5, 0.8333, 0.1278], ["N", 0.5, 0.3333, 0.1278], ["N", 0.6667, 0.6667, 0.1278], ["N", 0.8333, 1.0, 0.1278], ["N", 0.6667, 0.1667, 0.1278], ["N", 0.8333, 0.5, 0.1278], ["N", 0.0, 0.8333, 0.1278], ["N", 1.0, 0.3333, 0.1278], ["Ga", 0.1667, 0.6667, 0.1707], ["Ga", 0.3333, 1.0, 0.1707], ["Ga", 0.1667, 0.1667, 0.1707], ["Ga", 0.3333, 0.5, 0.1707], ["Ga", 0.5, 0.8333, 0.1707], ["Ga", 0.5, 0.3333, 0.1707], ["Ga", 0.6667, 0.6667, 0.1707], ["Ga", 0.8333, 1.0, 0.1707], ["Ga", 0.6667, 0.1667, 0.1707], ["Ga", 0.8333, 0.5, 0.1707], ["Ga", 0.0, 0.8333, 0.1707], ["Ga", 1.0, 0.3333, 0.1707], ["N", 0.0, 0.5, 0.1847], ["N", 0.1667, 0.8333, 0.1847], ["N", 0.0, 0.0, 0.1847], ["N", 0.1667, 0.3333, 0.1847], ["N", 0.3333, 0.6667, 0.1847], ["N", 0.3333, 0.1667, 0.1847], ["N", 0.5, 0.5, 0.1847], ["N", 0.6667, 0.8333, 0.1847], ["N", 0.5, 0.0, 0.1847], ["N", 0.6667, 0.3333, 0.1847], ["N", 0.8333, 0.6667, 0.1847], ["N", 0.8333, 0.1667, 0.1847], ["Ga", 0.0, 0.5, 0.2276], ["Ga", 0.1667, 0.8333, 0.2276], ["Ga", 0.0, 0.0, 0.2276], ["Ga", 0.1667, 0.3333, 0.2276], ["Ga", 0.3333, 0.6667, 0.2276], ["Ga", 0.3333, 0.1667, 0.2276], ["Ga", 0.5, 0.5, 0.2276], ["Ga", 0.6667, 0.8333, 0.2276], ["Ga", 0.5, 0.0, 0.2276], ["Ga", 0.6667, 0.3333, 0.2276], ["Ga", 0.8333, 0.6667, 0.2276], ["Ga", 0.8333, 0.1667, 0.2276], ["N", 0.1667, 0.6667, 0.2416], ["N", 0.3333, 1.0, 0.2416], ["N", 0.1667, 0.1667, 0.2416], ["N", 0.3333, 0.5, 0.2416], ["N", 0.5, 0.8333, 0.2416], ["N", 0.5, 0.3333, 0.2416], ["N", 0.6667, 0.6667, 0.2416], ["N", 0.8333, 1.0, 0.2416], ["N", 0.6667, 0.1667, 0.2416], ["N", 0.8333, 0.5, 0.2416], ["N", 0.0, 0.8333, 0.2416], ["N", 1.0, 0.3333, 0.2416], ["H", 0.3333, 1.0, 0.264], ["H", 0.1667, 0.1667, 0.264], ["H", 0.3333, 0.5, 0.264], ["H", 0.5, 0.8333, 0.264], ["H", 0.6667, 0.6667, 0.264], ["H", 0.6667, 0.1667, 0.264], ["H", 0.8333, 0.5, 0.264], ["H", 0.0, 0.8333, 0.264], ["H", 1.0, 0.3333, 0.264], ["O", 0.8267, 0.106, 0.8564], ["O", 0.8838, 0.2103, 0.7937], ["O", 0.454, 0.5072, 0.8116], ["Ti", 0.4158, 0.7258, 0.8738], ["O", 0.0999, 0.0292, 0.9069], ["Ti", 0.4972, 0.0474, 0.9001], ["O", 0.1504, 0.8706, 0.9603], ["O", 0.368, 0.1947, 0.656], ["O", 0.4433, 0.3286, 0.7081], ["N", 0.4228, 0.1912, 0.9082], ["Ti", 0.9975, 0.1375, 0.6812], ["N", 0.0065, 0.5612, 0.9587], ["N", 0.6145, 0.7703, 0.9592], ["O", 0.6313, 0.8565, 0.7607], ["O", 0.1967, 0.7355, 0.7057], ["Ti", 0.4878, 0.3862, 0.7451], ["O", 0.9149, 0.0813, 0.9065], ["O", 0.3102, 0.491, 0.6965], ["O", 0.4949, 0.4545, 0.9615], ["N", 0.4276, 0.6014, 0.9176], ["O", 0.8708, 0.9676, 0.7045], ["O", 0.5969, 0.9942, 0.8101], ["N", 0.8665, 0.7055, 0.6592], ["Ti", 0.7651, 0.9111, 0.8479], ["O", 0.03, 0.0657, 0.962], ["O", 0.6798, 0.5047, 0.7459], ["O", 0.8347, 0.1822, 0.6554], ["Ti", 0.2376, 0.0259, 0.9315], ["Ti", 0.1314, 0.442, 0.681], ["Ti", 0.8985, 0.2515, 0.8908], ["Ti", 0.8517, 0.718, 0.8811], ["Ti", 0.01, 0.707, 0.6822], ["N", 0.4662, 0.4895, 0.6549], ["Ti", 0.3341, 0.3461, 0.6774], ["O", 0.9289, 0.7798, 0.805], ["B", 0.4201, 0.2749, 0.8871], ["O", 0.2472, 0.5764, 0.7969], ["O", 0.3331, 0.2878, 0.7725], ["Ti", 0.2035, 0.8497, 0.7375], ["Ti", 0.2227, 0.358, 0.8685], ["O", 0.1193, 0.3955, 0.7627], ["O", 0.7345, 0.714, 0.908], ["O", 0.4369, 0.5435, 0.7528], ["O", 0.8952, 0.8666, 0.7616], ["Ti", 0.444, 0.9809, 0.8313], ["Ti", 0.2423, 0.5118, 0.9285], ["Ti", 0.5297, 0.3196, 0.9418], ["Ti", 0.0091, 0.9877, 0.7335], ["Ti", 0.3593, 0.836, 0.6817], ["O", 0.1276, 0.2553, 0.8358], ["Ti", 0.7956, 0.8146, 0.6774], ["N", 0.4036, 0.3614, 0.8695], ["O", 0.1361, 0.1451, 0.7016], ["O", 0.9917, 0.6734, 0.8572], ["B", 0.7417, 0.2176, 0.9435], ["O", 0.7237, 0.1208, 0.7502], ["N", 0.462, 0.7879, 0.7054], ["B", 0.9762, 0.0064, 0.895], ["N", 0.6383, 0.692, 0.7027], ["N", 0.9074, 0.9066, 0.8711], ["O", 0.9529, 0.9952, 0.653], ["B", 0.8814, 0.8603, 0.7914], ["O", 0.6939, 0.1649, 0.9152], ["O", 0.785, 0.6233, 0.9611], ["Ti", 0.5299, 0.5558, 0.8477], ["N", 0.6702, 0.241, 0.7054], ["O", 0.0266, 0.8282, 0.7112], ["N", 0.112, 0.3308, 0.9045], ["Ti", 0.0154, 0.1949, 0.9417], ["Ti", 0.15, 0.7309, 0.9332], ["Ti", 0.7657, 0.4154, 0.7309], ["O", 0.3476, 0.6924, 0.6542], ["O", 0.8911, 0.4105, 0.9059], ["Ti", 0.9547, 0.2375, 0.8304], ["O", 0.8748, 0.5083, 0.6992], ["Ti", 0.5514, 0.0971, 0.7371], ["O", 0.3545, 0.162, 0.9612], ["O", 0.9519, 0.5182, 0.807], ["N", 0.8185, 0.9263, 0.808], ["Ti", 0.725, 0.0114, 0.7847], ["O", 0.408, 0.0206, 0.7034], ["N", 0.5808, 0.7499, 0.8555], ["O", 0.5106, 0.9676, 0.9603], ["O", 0.9042, 0.4188, 0.7533], ["O", 0.123, 0.7089, 0.7628], ["N", 0.5253, 0.231, 0.7558], ["Ti", 0.3151, 0.4658, 0.7839], ["O", 0.0115, 0.4852, 0.6566], ["Ti", 0.8835, 0.6243, 0.8247], ["N", 0.1883, 0.6228, 0.9028], ["Ti", 0.5993, 0.6186, 0.9356], ["O", 0.3507, 0.057, 0.8102], ["Ti", 0.5461, 0.7265, 0.7335], ["O", 0.169, 0.3654, 0.9599], ["N", 0.9817, 0.3768, 0.8583], ["Ti", 0.486, 0.8112, 0.9417], ["O", 0.1804, 0.0049, 0.7512], ["O", 0.669, 0.3064, 0.6528], ["N", 0.5217, 0.0901, 0.8626], ["O", 0.3214, 0.5389, 0.8587], ["O", 0.4859, 0.0087, 0.6541], ["Ti", 0.8467, 0.5225, 0.9392], ["Ti", 0.4902, 0.6556, 0.675], ["O", 0.5113, 0.8744, 0.9025], ["Ti", 0.8225, 0.3188, 0.677], ["N", 0.1494, 0.3121, 0.6572], ["Ti", 0.9475, 0.2631, 0.7477], ["N", 0.8527, 0.1984, 0.9559], ["O", 0.1635, 0.8086, 0.6558], ["O", 0.3796, 0.9565, 0.7563], ["O", 0.6515, 0.802, 0.6527], ["N", 0.6906, 0.3081, 0.9573], ["O", 0.3517, 0.8066, 0.848], ["N", 0.7269, 0.6009, 0.8486], ["N", 0.292, 0.9103, 0.9148], ["O", 0.9696, 0.6711, 0.911], ["Ti", 0.0774, 0.5402, 0.7791], ["O", 0.2991, 0.6817, 0.9582], ["Ti", 0.5035, 0.1644, 0.6753], ["Ti", 0.023, 0.5475, 0.8815], ["Ti", 0.344, 0.1169, 0.7744], ["O", 0.6394, 0.4591, 0.9178], ["O", 0.9891, 0.1262, 0.7506], ["N", 0.9821, 0.3051, 0.7032]]}, "definitions": "The barrier for holes is the channel's valence edge less the insulator's, and that for electrons is the insulator's conduction edge less the channel's. By our own rule, the glass's valence edge passes over one filled level for every 20 anions, which in oxides usually puts it 0.2 to 0.7 eV under the highest, and with nitrogen can put it further. Its conduction edge passes over up to as many empty levels that are spread over fewer than ten atoms.", "run_times": ["r²SCAN and HSE06 on the channel's crystal (4 atoms): 11 s on 16 vCPUs (Intel Xeon).", "melt, quench and vibrations of the glass with PET-MAD, 6 runs (108 atoms): 790 to 1,838 s each on 4 vCPUs (AMD EPYC, Intel Xeon).", "r²SCAN relaxation of the glass in the DFT code, 6 runs (108 atoms): 291 to 974 s each on 16 vCPUs (AMD EPYC, Intel Xeon).", "levels of the glass in the DFT code, once with HSE06 and twice with dielectric-dependent PBE0, 6 runs (108 atoms): 263 to 928 s each on 16 vCPUs (AMD EPYC, Intel Xeon).", "melt and quench of the insulator on the channel with PET-MAD, 10 runs (292 atoms): 612 to 6,033 s each on 16 vCPUs (AMD EPYC, Intel Xeon).", "r²SCAN relaxation of the stack in the DFT code, 10 runs (382 atoms): 418 to 1,935 s each on 16 vCPUs (AMD EPYC, Intel Xeon)."]}